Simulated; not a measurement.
{"formula": "Zr3AuS", "space_group": "Cmcm", "property": "relaxed structure and formation energy", "method": {"name": "r²SCAN", "program": "our DFT code", "known_error": "On compounds other than oxides and halides in our tests, it missed measured formation enthalpies by 0.06 eV per atom and volumes by 1.6% on average. Its competing phases and elements may have used one too. Put on one zero, their energies agreed within 0.13 meV per atom in nine of ten, but about one magnetic run in fifty ended in another state."}, "notes": ["A learned potential took the relaxation's first steps, and DFT finished it. No distortion of lower symmetry was looked for, except any that an order of spins or orbitals brings, so the crystal may be unstable against one.", "The values with spin–orbit coupling rest on a further run, with no atom moved. All the others leave it out. In our tests on six compounds, our DFT code and VASP differed by 0.01 eV per atom on average in the coupling's effect on the formation energy.", "The hull is built from a list of measured and predicted phases of these elements, in the same method. Most of those were relaxed by a learned potential and then loosely by DFT, which in a few left the potential's cell as it was.", "In our tests the cohesive energies of 22 transition metals missed by 0.4 eV per atom on average, and a compound carries its elements' errors in proportion.", "The states at the Fermi level are averaged over about 0.1 eV.", "A label such as Zr1 counts that element's sites, in the structure's order.", "Our list of phases has no other structure of this formula, so none was compared."], "structure": {"cell": {"a": 3.694, "b": 11.449, "c": 9.533}, "sites": [["Zr", "4c", 0, 0.0609, 0.25], ["Zr", "8f", 0, 0.3589, 0.0601], ["Au", "4c", 0, 0.7494, 0.25], ["S", "4a", 0, 0, 0]], "relaxed_in": "r²SCAN", "before_relaxation": {"source": "a calculated one from the Open Quantum Materials Database", "space_group": "Cmcm", "cell": {"a": 3.734, "b": 11.333, "c": 9.616}, "sites": [["Zr", "4c", 0, 0.0573, 0.25], ["Zr", "8f", 0, 0.3583, 0.0592], ["Au", "4c", 0, 0.749, 0.25], ["S", "4a", 0, 0, 0]]}}, "values": {"formation_energy_eV_per_atom": -1.016, "energy_above_hull_meV_per_atom": 0, "cohesive_energy_eV_per_atom": 5.71, "band_gap_eV": 0.0, "states_at_fermi_level_per_eV_per_atom": 0.86, "unenhanced_sommerfeld_coefficient_mJ_per_K2_per_mol_of_atoms": 2.03, "density_g_per_cm3": 8.28, "volume_Å3_per_atom": 20.16, "magnetic_order": "none", "formation_energy_with_spin_orbit_eV_per_atom": -1.039, "band_gap_with_spin_orbit_eV": 0.0, "states_at_fermi_level_with_spin_orbit_per_eV_per_atom": 0.85, "dimensions_of_bonding": 3, "is_polar": false, "nearest_neighbours_Å": {"Zr–S": 2.48, "Zr–Au": 2.84}, "neighbours": {"Zr1": "2 S at 2.48 Å (147° apart), 3 Au (2 at 2.84 and 1 at 3.57 Å) and 10 Zr (4 at 3.47, 4 at 3.60 and 2 at 3.69 Å)", "Zr2": "2 S at 2.52 Å (94° apart), 3 Au (2 at 2.87 and 1 at 3.21 Å) and 10 Zr at 3.31 to 3.69 Å", "Au": "9 Zr at 2.84 to 3.57 Å", "S": "6 Zr (2 at 2.48 and 4 at 2.52 Å) [SZr₆ octahedron, angles 86 to 94°]"}, "shortest_distances_of_other_pairs_Å": {"Au–Au": 3.69}, "lowest_mixture_of_other_formulas": [{"formula": "Zr5Au3S", "space_group": "P6_3/mcm", "share_of_atoms": 0.36, "formation_energy_eV_per_atom": -0.831, "structure_is_by_analogy": true}, {"formula": "Zr3Au", "space_group": "Pm-3n", "share_of_atoms": 0.32, "formation_energy_eV_per_atom": -0.375, "structure_is_from": "the Materials Project"}, {"formula": "ZrS", "space_group": "P-6m2", "share_of_atoms": 0.32, "formation_energy_eV_per_atom": -1.859, "structure_is_by_analogy": true}], "energy_above_that_mixture_meV_per_atom": -2}, "notes_on_the_results": {"notes": ["The formation energy is relative to ω-Zr (lower in r²SCAN than its usual form), fcc Au and orthorhombic S₈.", "The relaxed crystal is itself among the listed phases, one from OQMD.", "No lower state came from starting with parallel or opposed spins."]}, "run_times": {"relaxation_and_ground_state": ["The learned potential PET-MAD, first guess at the structure, which DFT may not use (10 atoms): 10 s on 4 vCPUs (Intel Xeon).", "Our DFT code, r²SCAN single point, 9 runs (10 atoms): from 10 s (180 k-points, light settings) to 36 s (180 k-points, spin-polarised, light settings) on 4 vCPUs (AMD EPYC), summing to 3.4 min.", "Our DFT code, r²SCAN single point, 3 runs (spin-polarised, light settings): from 16 s (10 atoms, 180 k-points) to 21 s (20 atoms, 96 k-points) on 16 vCPUs, summing to 57 s.", "Our DFT code, r²SCAN relaxation (10 atoms, 192 k-points, 6 steps): 13 s on 16 vCPUs (AMD EPYC).", "Our DFT code, r²SCAN single point with band energies (10 atoms, 216 k-points, bands at 209 k-points): 20 s on 16 vCPUs (AMD EPYC).", "Our DFT code, r²SCAN single point with density of states (10 atoms, 96 k-points, 768-point k-mesh for the density of states): 10 s on 16 vCPUs (AMD EPYC).", "Our DFT code, r²SCAN+SOC single point with density of states (10 atoms, 96 k-points, 768-point k-mesh for the density of states): 34 s on 16 vCPUs (AMD EPYC).", "Together these used 50 vCPU-minutes."]}}